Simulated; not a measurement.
{"formula": "BaZr2F10", "space_group": "C2/c", "property": "point defect", "of": {"defect": "interstitial F"}, "method": {"name": "r²SCAN supercell at one k-point, searched from several starting structures in PBEsol, corrected for its size, and set against HSE06's band edges", "program": "VASP 6.6.1, with our DFT code for the band edges and the permittivity, and pydefect 0.10.1 for the correction"}, "notes": ["Charges from +3 to −1 were calculated, in a supercell of 78 atoms whose images lie 11.5 Å apart. There, at one mean-value k-point, away from Γ, VASP relaxed 15 defect structures with PBEsol, and then, with r²SCAN, the best at each charge that the defect held. A relaxation stops, often at its first step in the second functional, once it is predicted to gain under 4 meV more in the first or 8 meV in the second, and that gain is counted. One that runs out of steps may have up to 50 meV left. The size correction (after Kumagai and Oba) uses a static permittivity of 7.5 to 8.8 by axis.", "Each charge's spin was chosen at a k-point that splits degenerate levels, and in PBEsol unless another came close there, so a higher one may be the true one. Only its likeliest places were calculated, so a lower one may have been missed. Only the nearest neighbours are listed, so longer bonds may be left out.", "The remaining notes are on the crystal's structure and ground state.", "The gap of a halide in r²SCAN is typically 25 to 35% too narrow, by our tests."], "caution": "Some of these results are doubtful; see the notes after them.", "values": {"stable_charges": null, "transition_levels": null, "formation_energy_with_fermi_level_at_valence_band_top_eV": null, "formation_energy_with_fermi_level_in_mid_gap_eV": null}, "structure": {"cell": {"a": 6.074, "b": 15.644, "c": 8.779, "beta": 106.65}, "sites": [["Ba", "4e", 0, 0.0699, 0.25], ["Zr", "8f", 0.1874, 0.3447, 0.0972], ["F", "4e", 0, 0.2988, 0.25], ["F", "4e", 0, 0.7987, 0.25], ["F", "8f", 0.1121, 0.3602, 0.5636], ["F", "8f", 0.1487, 0.2068, 0.0701], ["F", "8f", 0.194, 0.0552, 1.0001], ["F", "8f", 0.2412, 0.4328, 0.2663]], "relaxed_in": "r²SCAN", "starting_structure": "a measured one from the Crystallography Open Database"}, "ground_state": {"method": "r²SCAN", "program": "our DFT code", "energy_above_hull_meV_per_atom": 14, "magnetic_order": "none"}, "notes_on_the_results": {"notes": ["The band edges are HSE06's, by our DFT code, 8.3 eV apart. Aligned by the mean electrostatic potential, HSE06's valence-band top lies 1.04 eV below r²SCAN's, and its conduction-band bottom 0.49 eV above r²SCAN's, whose gap is 6.77 eV with the supercell's settings. Unless it is said below, a deep level stays put while those edges move, so its depth changes by that edge's shift.", "The defect's levels aren't settled, since at a charge of +3 a run didn't finish or didn't settle.", "The study goes on without counting those runs of the defect, so none of the numbers below is settled. That leaves no calculated state at a charge of +3, though one there may be stable. It may lie far lower, so any formation energy below may be far too high, and any charge beyond those that were calculated is a guess. As the Fermi level rises through the gap, the defect's charge goes from +1 to 0, then −1. (+1/0) lies 1.23 eV above the valence-band top and 7.07 eV below the conduction-band bottom. (0/−1) lies 2.20 eV above the valence-band top and 6.09 eV below the conduction-band bottom. A missing state could only deepen the acceptor level.", "At a charge of −1, it has 1 Zr at 2.04 Å and 1 F at 2.42 Å, and 3 F atoms have moved 0.7 to 0.9 Å off their sites. At a charge of 0, with one unpaired electron and 94% of the atoms' spin on two F, it has 1 F at 1.91 Å and 1 Zr at 2.17 Å. At a charge of +1, it has 2 F at 1.72 Å, and 2 F atoms have moved 0.8 Å towards it.", "Formation energy, not settled: −0.46 eV with the Fermi level in mid-gap (0.26 eV at the valence-band top and −4.61 eV at the conduction-band bottom), under the conditions of growth that favour the defect most, with a chemical potential, counted from the element at 0 K, of −1.09 eV for F, in equilibrium with F₂ gas at 1000 K and 1 bar. Under the conditions that favour it least, it costs 3.97 eV more. Where the energy is below zero, the defect would form until it had moved the Fermi level. These energies put the crystal 14 meV per atom above its competing phases of other formulas, which is within the functional's error, so it is taken as level with them, which narrows the chemical potentials' range or fixes them.", "At a charge of 0 the defect can capture an electron from the conduction-band bottom, which frees 6.09 eV. Its luminescence isn't settled, since its levels aren't, so these numbers are only for information. The atoms then move, by 7.1 amu^½ Å in mass-weighted distance, and give 2.75 eV to phonons, so the emission peaks at 3.34 eV. Of that relaxation, 0.57 eV is the correction for the cell's size, mostly for the ions' polarisation beyond it. The motion and its forces are only those within the cell. By the forces that set off that motion, the phonons' mean energy is 56 meV, and so the Huang–Rhys factor is 49. That makes the band 0.92 eV wide at half its height in the cold, and 1.04 eV at 300 K. The two states' parabolas cross 1.0 eV up, which is the classical barrier to capture without light. Any error in HSE06's gap passes into these energies.", "At a charge of +3 at least one starting structure didn't settle, or rearranged the whole cell, and is left out."], "on_the_method": {"known_error": "This sort of defect wasn't checked systematically, but donors' levels deeper than 0.1 eV were 0.4 eV from measured ones on average, and anion vacancies' 0.6 eV; formation energies were 0.5 eV off for Schottky and Frenkel pairs, nearly all in halides, and a like calculation of neutral oxygen vacancies was 0.8 eV off."}}, "run_times": {"this_property": ["Our DFT code, r²SCAN single point (26 atoms, 24 k-points): 19 s on 4 vCPUs (AMD EPYC).", "Our DFT code, HSE06 single point with band energies (26 atoms, 12 k-points, bands at 2 k-points): 95 s on 16 vCPUs (AMD EPYC).", "Our DFT code, r²SCAN single point with band energies (26 atoms, 60 k-points, bands at 4 k-points): 10 s on 16 vCPUs (AMD EPYC).", "Our DFT code, r²SCAN DFPT Γ-point phonons, permittivity and Born charges with their ground state (26 atoms, 24 k-points, further k-points of its own for the field's response): 78 s on 16 vCPUs (AMD EPYC).", "pydefect, finite-size charge corrections, 15 runs: 2 to 3 s each on 4 vCPUs, summing to 35 s.", "Its runs, timed or not, include those on the perfect crystal, and any on an element, but not those behind its hull of competing phases."]}}